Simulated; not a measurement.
{"material": "amorphous Ga₀.₆Lu₀.₄O₁.₅ on 4H-SiC", "family": "amorphous insulators on GaN and silicon carbide", "design": {"channel": "4H-SiC", "host": "Ga", "guest": "Lu", "share": 0.4, "nitrogen": 0}, "what": "one periodic stack of amorphous Ga₀.₆Lu₀.₄O₁.₅ and 4H-SiC(0001), with two interfaces", "formula": "Ga25Lu17C120H24O75Si120", "method": "Quenched from the melt with the learned potential PET-MAD, and partly relaxed in r²SCAN with the channel's inner planes held. The barriers use this stack's line-up, HSE06 edges for the channel, and dielectric-dependent PBE0 edges for the vibrating glass. The channel is two mirrored halves, whose backs are capped with hydrogen and face each other across a gap.", "check_against_measurements": {"summary": "Barriers for holes were compared with 18 photoemission values from three groups, mostly of simple oxides on GaN. A change of insulator within one group's values was 0.63 eV off, against 1.03 eV for predicting no change, but among the metal oxides alone it was hardly better than predicting no change. Barriers for electrons failed the same check (1.6 eV off, no better than no change), and oxynitrides, the interface's own dipole and the other properties are unchecked.", "properties": {"barrier for holes": {"bar": "missed, with an error in a change of 0.63 eV, where 0.5 was allowed and predicting no change gives 1.03", "least_change_taken_as_resolved": "0.65 eV"}}, "failed": {"barrier for electrons": "an error in a change of 1.63 eV, against a bar of 0.50 and 1.60 for predicting no change"}}, "known_limit": "Against 12 measured cases on GaN and SiC, ten of this method's conduction edges were within about 0.8 eV, as often high as low. MgO's was about 3 eV too low, and that of an oxide of Al and Ti 1.5 eV too high. So a change in the barrier for electrons between insulators was no better than predicting none.", "caveats": ["By our own rule, a cell is partly crystallised if its cations' strongest Bragg peak is over half a perfect crystal's. Glassy ones have 0.15 to 0.4 of it, and some lie between.", "The hybrid's gaps of these glasses can miss those of real films by about 2 eV either way. Silica's is 9.9 eV against a measured 8.9 (Afanas'ev and Stesmans, 2000), and MgO's barriers on GaN are 2.3 eV for holes and 0.1 for electrons, against a measured 1.2 and 2.8 (Supardan and colleagues, 2019)."], "quench_ps": 13.8, "partly_crystallised": false, "strongest_bragg_peak_of_the_cations": 0.244, "barriers_ev": {"electrons": -0.89, "holes": 2.849}, "r2scan_gap_at_one_k_point_ev": 1.851, "largest_force_left_ev_angstrom": 0.063, "structure_from_learned_potential": {"lattice_angstrom": [[9.228, 5.328, 0.0], [-9.228, 5.328, 0.0], [0.0, 0.0, 44.199]], "sites_fractional": [["Si", 0.0026, 0.5033, 0.6201], ["Si", 0.1678, 0.8351, 0.6203], ["Si", 0.0016, 0.0032, 0.6193], ["Si", 0.17, 0.335, 0.6198], ["Si", 0.3381, 0.6738, 0.6224], ["Si", 0.3317, 0.1687, 0.6191], ["Si", 0.498, 0.4999, 0.6207], ["Si", 0.6661, 0.8366, 0.6202], ["Si", 0.5044, 0.0064, 0.6207], ["Si", 0.6661, 0.3347, 0.6195], ["Si", 0.835, 0.673, 0.6182], ["Si", 0.8375, 0.1718, 0.622], ["C", 0.1699, 0.6698, 0.6066], ["C", 0.3352, 0.002, 0.6064], ["C", 0.1661, 0.1683, 0.6047], ["C", 0.335, 0.5049, 0.6067], ["C", 0.5016, 0.838, 0.6062], ["C", 0.4991, 0.3355, 0.6057], ["C", 0.6645, 0.6683, 0.6061], ["C", 0.8339, 0.003, 0.6068], ["C", 0.6707, 0.1694, 0.6059], ["C", 0.8351, 0.5038, 0.6059], ["C", 0.003, 0.8373, 0.6051], ["C", 0.002, 0.3357, 0.6064], ["Si", 0.1675, 0.6672, 0.5635], ["Si", 0.3337, 0.0001, 0.5634], ["Si", 0.1664, 0.1669, 0.5626], ["Si", 0.3337, 0.5012, 0.5636], ["Si", 0.5, 0.834, 0.5634], ["Si", 0.4996, 0.3338, 0.5631], ["Si", 0.6656, 0.6666, 0.5631], ["Si", 0.8332, 0.0008, 0.5635], ["Si", 0.6675, 0.1667, 0.5633], ["Si", 0.8338, 0.5005, 0.5631], ["Si", 0.0009, 0.8342, 0.5627], ["Si", 0.9999, 0.3334, 0.5634], ["C", 0.1667, 0.5, 0.5489], ["C", 0.3333, 0.8333, 0.5489], ["C", 0.1667, 1.0, 0.5489], ["C", 0.3333, 0.3333, 0.5489], ["C", 0.5, 0.6667, 0.5489], ["C", 0.5, 0.1667, 0.5489], ["C", 0.6667, 0.5, 0.5489], ["C", 0.8333, 0.8333, 0.5489], ["C", 0.6667, 1.0, 0.5489], ["C", 0.8333, 0.3333, 0.5489], ["C", 0.0, 0.6667, 0.5489], ["C", 0.0, 0.1667, 0.5489], ["Si", 0.1667, 0.5, 0.5061], ["Si", 0.3333, 0.8333, 0.5061], ["Si", 0.1667, 1.0, 0.5061], ["Si", 0.3333, 0.3333, 0.5061], ["Si", 0.5, 0.6667, 0.5061], ["Si", 0.5, 0.1667, 0.5061], ["Si", 0.6667, 0.5, 0.5061], ["Si", 0.8333, 0.8333, 0.5061], ["Si", 0.6667, 1.0, 0.5061], ["Si", 0.8333, 0.3333, 0.5061], ["Si", 0.0, 0.6667, 0.5061], ["Si", 0.0, 0.1667, 0.5061], ["C", 0.1667, 0.6667, 0.4918], ["C", 0.3333, 0.0, 0.4918], ["C", 0.1667, 0.1667, 0.4918], ["C", 0.3333, 0.5, 0.4918], ["C", 0.5, 0.8333, 0.4918], ["C", 0.5, 0.3333, 0.4918], ["C", 0.6667, 0.6667, 0.4918], ["C", 0.8333, 0.0, 0.4918], ["C", 0.6667, 0.1667, 0.4918], ["C", 0.8333, 0.5, 0.4918], ["C", 0.0, 0.8333, 0.4918], ["C", 0.0, 0.3333, 0.4918], ["Si", 0.1667, 0.6667, 0.4491], ["Si", 0.3333, 0.0, 0.4491], ["Si", 0.1667, 0.1667, 0.4491], ["Si", 0.3333, 0.5, 0.4491], ["Si", 0.5, 0.8333, 0.4491], ["Si", 0.5, 0.3333, 0.4491], ["Si", 0.6667, 0.6667, 0.4491], ["Si", 0.8333, 0.0, 0.4491], ["Si", 0.6667, 0.1667, 0.4491], ["Si", 0.8333, 0.5, 0.4491], ["Si", 0.0, 0.8333, 0.4491], ["Si", 0.0, 0.3333, 0.4491], ["C", 1.0, 0.5, 0.435], ["C", 0.1667, 0.8333, 0.435], ["C", 0.0, 0.0, 0.435], ["C", 0.1667, 0.3333, 0.435], ["C", 0.3333, 0.6667, 0.435], ["C", 0.3333, 0.1667, 0.435], ["C", 0.5, 0.5, 0.435], ["C", 0.6667, 0.8333, 0.435], ["C", 0.5, 1.0, 0.435], ["C", 0.6667, 0.3333, 0.435], ["C", 0.8333, 0.6667, 0.435], ["C", 0.8333, 0.1667, 0.435], ["Si", 1.0, 0.5, 0.3922], ["Si", 0.1667, 0.8333, 0.3922], ["Si", 0.0, 0.0, 0.3922], ["Si", 0.1667, 0.3333, 0.3922], ["Si", 0.3333, 0.6667, 0.3922], ["Si", 0.3333, 0.1667, 0.3922], ["Si", 0.5, 0.5, 0.3922], ["Si", 0.6667, 0.8333, 0.3922], ["Si", 0.5, 1.0, 0.3922], ["Si", 0.6667, 0.3333, 0.3922], ["Si", 0.8333, 0.6667, 0.3922], ["Si", 0.8333, 0.1667, 0.3922], ["C", 0.1667, 0.6667, 0.3779], ["C", 0.3333, 0.0, 0.3779], ["C", 0.1667, 0.1667, 0.3779], ["C", 0.3333, 0.5, 0.3779], ["C", 0.5, 0.8333, 0.3779], ["C", 0.5, 0.3333, 0.3779], ["C", 0.6667, 0.6667, 0.3779], ["C", 0.8333, 0.0, 0.3779], ["C", 0.6667, 0.1667, 0.3779], ["C", 0.8333, 0.5, 0.3779], ["C", 0.0, 0.8333, 0.3779], ["C", 0.0, 0.3333, 0.3779], ["H", 0.1667, 0.6667, 0.3537], ["H", 0.3333, 0.0, 0.3537], ["H", 0.1667, 0.1667, 0.3537], ["H", 0.3333, 0.5, 0.3537], ["H", 0.5, 0.8333, 0.3537], ["H", 0.5, 0.3333, 0.3537], ["H", 0.6667, 0.6667, 0.3537], ["H", 0.8333, 0.0, 0.3537], ["H", 0.6667, 0.1667, 0.3537], ["H", 0.8333, 0.5, 0.3537], ["H", 0.0, 0.8333, 0.3537], ["H", 0.0, 0.3333, 0.3537], ["Si", 0.9938, 0.4948, 0.0001], ["Si", 0.1607, 0.8292, 0.9999], ["Si", 0.996, 0.9962, 0.9994], ["Si", 0.1633, 0.3269, 0.0001], ["Si", 0.3255, 0.6635, 0.9996], ["Si", 0.3319, 0.1635, 0.0005], ["Si", 0.4927, 0.4992, 0.001], ["Si", 0.6643, 0.8282, 0.0008], ["Si", 0.4979, 0.9979, 0.0003], ["Si", 0.6626, 0.3334, 0.0004], ["Si", 0.8265, 0.6605, 0.999], ["Si", 0.8283, 0.16, 0.0001], ["C", 0.161, 0.6632, 0.0142], ["C", 0.3305, 0.9958, 0.0142], ["C", 0.1647, 0.1626, 0.0144], ["C", 0.327, 0.4981, 0.0144], ["C", 0.4954, 0.8298, 0.0136], ["C", 0.4962, 0.3325, 0.0144], ["C", 0.6625, 0.6623, 0.0147], ["C", 0.8302, 0.9969, 0.0146], ["C", 0.664, 0.1658, 0.014], ["C", 0.8293, 0.4967, 0.0145], ["C", 0.9941, 0.8283, 0.0137], ["C", 0.9957, 0.3278, 0.0136], ["Si", 0.1657, 0.6662, 0.0568], ["Si", 0.3328, 0.9991, 0.0569], ["Si", 0.1664, 0.166, 0.0569], ["Si", 0.3323, 0.4999, 0.057], ["Si", 0.4989, 0.8326, 0.0567], ["Si", 0.4995, 0.3334, 0.0571], ["Si", 0.6664, 0.666, 0.057], ["Si", 0.8331, 0.9997, 0.057], ["Si", 0.6664, 0.1668, 0.0569], ["Si", 0.8327, 0.4997, 0.0569], ["Si", 0.9987, 0.8322, 0.0565], ["Si", 0.9991, 0.3322, 0.0567], ["C", 0.1667, 0.5, 0.0711], ["C", 0.3333, 0.8333, 0.0711], ["C", 0.1667, 1.0, 0.0711], ["C", 0.3333, 0.3333, 0.0711], ["C", 0.5, 0.6667, 0.0711], ["C", 0.5, 0.1667, 0.0711], ["C", 0.6667, 0.5, 0.0711], ["C", 0.8333, 0.8333, 0.0711], ["C", 0.6667, 1.0, 0.0711], ["C", 0.8333, 0.3333, 0.0711], ["C", 0.0, 0.6667, 0.0711], ["C", 0.0, 0.1667, 0.0711], ["Si", 0.1667, 0.5, 0.1139], ["Si", 0.3333, 0.8333, 0.1139], ["Si", 0.1667, 1.0, 0.1139], ["Si", 0.3333, 0.3333, 0.1139], ["Si", 0.5, 0.6667, 0.1139], ["Si", 0.5, 0.1667, 0.1139], ["Si", 0.6667, 0.5, 0.1139], ["Si", 0.8333, 0.8333, 0.1139], ["Si", 0.6667, 1.0, 0.1139], ["Si", 0.8333, 0.3333, 0.1139], ["Si", 0.0, 0.6667, 0.1139], ["Si", 0.0, 0.1667, 0.1139], ["C", 0.1667, 0.6667, 0.1282], ["C", 0.3333, 0.0, 0.1282], ["C", 0.1667, 0.1667, 0.1282], ["C", 0.3333, 0.5, 0.1282], ["C", 0.5, 0.8333, 0.1282], ["C", 0.5, 0.3333, 0.1282], ["C", 0.6667, 0.6667, 0.1282], ["C", 0.8333, 0.0, 0.1282], ["C", 0.6667, 0.1667, 0.1282], ["C", 0.8333, 0.5, 0.1282], ["C", 0.0, 0.8333, 0.1282], ["C", 0.0, 0.3333, 0.1282], ["Si", 0.1667, 0.6667, 0.1709], ["Si", 0.3333, 0.0, 0.1709], ["Si", 0.1667, 0.1667, 0.1709], ["Si", 0.3333, 0.5, 0.1709], ["Si", 0.5, 0.8333, 0.1709], ["Si", 0.5, 0.3333, 0.1709], ["Si", 0.6667, 0.6667, 0.1709], ["Si", 0.8333, 0.0, 0.1709], ["Si", 0.6667, 0.1667, 0.1709], ["Si", 0.8333, 0.5, 0.1709], ["Si", 0.0, 0.8333, 0.1709], ["Si", 0.0, 0.3333, 0.1709], ["C", 1.0, 0.5, 0.185], ["C", 0.1667, 0.8333, 0.185], ["C", 0.0, 0.0, 0.185], ["C", 0.1667, 0.3333, 0.185], ["C", 0.3333, 0.6667, 0.185], ["C", 0.3333, 0.1667, 0.185], ["C", 0.5, 0.5, 0.185], ["C", 0.6667, 0.8333, 0.185], ["C", 0.5, 1.0, 0.185], ["C", 0.6667, 0.3333, 0.185], ["C", 0.8333, 0.6667, 0.185], ["C", 0.8333, 0.1667, 0.185], ["Si", 1.0, 0.5, 0.2279], ["Si", 0.1667, 0.8333, 0.2279], ["Si", 0.0, 0.0, 0.2279], ["Si", 0.1667, 0.3333, 0.2279], ["Si", 0.3333, 0.6667, 0.2279], ["Si", 0.3333, 0.1667, 0.2279], ["Si", 0.5, 0.5, 0.2279], ["Si", 0.6667, 0.8333, 0.2279], ["Si", 0.5, 1.0, 0.2279], ["Si", 0.6667, 0.3333, 0.2279], ["Si", 0.8333, 0.6667, 0.2279], ["Si", 0.8333, 0.1667, 0.2279], ["C", 0.1667, 0.6667, 0.2421], ["C", 0.3333, 0.0, 0.2421], ["C", 0.1667, 0.1667, 0.2421], ["C", 0.3333, 0.5, 0.2421], ["C", 0.5, 0.8333, 0.2421], ["C", 0.5, 0.3333, 0.2421], ["C", 0.6667, 0.6667, 0.2421], ["C", 0.8333, 0.0, 0.2421], ["C", 0.6667, 0.1667, 0.2421], ["C", 0.8333, 0.5, 0.2421], ["C", 0.0, 0.8333, 0.2421], ["C", 0.0, 0.3333, 0.2421], ["H", 0.1667, 0.6667, 0.2663], ["H", 0.3333, 0.0, 0.2663], ["H", 0.1667, 0.1667, 0.2663], ["H", 0.3333, 0.5, 0.2663], ["H", 0.5, 0.8333, 0.2663], ["H", 0.5, 0.3333, 0.2663], ["H", 0.6667, 0.6667, 0.2663], ["H", 0.8333, 0.0, 0.2663], ["H", 0.6667, 0.1667, 0.2663], ["H", 0.8333, 0.5, 0.2663], ["H", 0.0, 0.8333, 0.2663], ["H", 0.0, 0.3333, 0.2663], ["Ga", 0.3461, 0.3298, 0.889], ["Lu", 0.0508, 0.3693, 0.6885], ["O", 0.6662, 0.8282, 0.9643], ["Lu", 0.846, 0.9635, 0.6943], ["O", 0.5978, 0.2408, 0.731], ["O", 0.6749, 0.2341, 0.8444], ["O", 0.0259, 0.8541, 0.7084], ["O", 0.3593, 0.4168, 0.8007], ["Lu", 0.3158, 0.3122, 0.6927], ["Lu", 0.8747, 0.417, 0.8292], ["O", 0.7269, 0.9616, 0.8291], ["O", 0.731, 0.518, 0.6973], ["O", 0.7803, 0.5379, 0.8515], ["O", 0.5831, 0.0344, 0.777], ["O", 0.816, 0.3383, 0.7854], ["O", 0.9588, 0.6329, 0.8046], ["Ga", 0.0358, 0.1962, 0.8714], ["O", 0.8906, 0.3866, 0.7151], ["O", 0.501, 0.6581, 0.8526], ["O", 0.493, 0.3337, 0.9164], ["Ga", 0.5661, 0.7886, 0.8154], ["O", 0.0544, 0.8234, 0.9013], ["O", 0.4701, 0.3582, 0.8566], ["Lu", 0.1594, 0.0044, 0.935], ["Lu", 0.8796, 0.3165, 0.9283], ["O", 0.1221, 0.6625, 0.7262], ["O", 0.3812, 0.52, 0.906], ["O", 0.2137, 0.3693, 0.863], ["O", 0.1893, 0.126, 0.7701], ["O", 0.6851, 0.6287, 0.9057], ["Ga", 0.7309, 0.101, 0.8607], ["O", 0.2478, 0.4593, 0.714], ["Lu", 0.2355, 0.9007, 0.7301], ["O", 0.3133, 0.1641, 0.6556], ["Lu", 0.6948, 0.2173, 0.6894], ["Ga", 0.6656, 0.63, 0.6781], ["O", 0.2658, 0.7203, 0.8929], ["O", 0.412, 0.8382, 0.7207], ["O", 0.2788, 0.0987, 0.7095], ["O", 0.0089, 0.5077, 0.6571], ["O", 0.1114, 0.5327, 0.8432], ["Ga", 0.0261, 0.1244, 0.7497], ["O", 0.9312, 0.8835, 0.7963], ["O", 0.157, 0.8271, 0.9627], ["O", 0.1567, 0.8348, 0.6579], ["O", 0.9318, 0.2393, 0.839], ["Lu", 0.7403, 0.7446, 0.7578], ["O", 0.5149, 0.0093, 0.9625], ["Ga", 0.5938, 0.9292, 0.7449], ["O", 0.0481, 0.1744, 0.71], ["Lu", 0.1447, 0.3761, 0.8129], ["O", 0.8078, 0.6402, 0.9624], ["O", 0.1802, 0.3332, 0.6564], ["O", 0.4863, 0.2257, 0.7921], ["O", 0.3415, 0.1538, 0.9635], ["Lu", 0.3036, 0.6256, 0.7425], ["O", 0.3067, 0.6537, 0.962], ["O", 0.3604, 0.0163, 0.913], ["Ga", 0.214, 0.5362, 0.8788], ["Lu", 0.1851, 0.7158, 0.8131], ["Ga", 0.5027, 0.5034, 0.8304], ["O", 0.9852, 0.488, 0.9633], ["O", 0.1534, 0.5409, 0.7813], ["Lu", 0.4644, 0.0361, 0.8196], ["O", 0.169, 0.3243, 0.9631], ["O", 0.9955, 0.1989, 0.7845], ["O", 0.8719, 0.5099, 0.9058], ["O", 0.8143, 0.1458, 0.9621], ["O", 0.0649, 0.0908, 0.8394], ["O", 0.8361, 0.6924, 0.655], ["O", 0.9022, 0.8136, 0.8574], ["O", 0.6594, 0.199, 0.912], ["O", 0.6611, 0.8339, 0.6582], ["Ga", 0.6333, 0.4299, 0.7307], ["O", 0.8661, 0.1393, 0.8931], ["Ga", 0.6367, 0.5067, 0.9426], ["Lu", 0.6473, 0.3532, 0.8812], ["O", 0.5706, 0.8612, 0.9097], ["Ga", 0.5011, 0.1678, 0.9382], ["Ga", 0.6573, 0.9713, 0.9447], ["O", 0.6791, 0.7392, 0.7112], ["Ga", 0.8652, 0.6719, 0.8877], ["O", 0.5264, 0.9826, 0.8616], ["Ga", 0.6382, 0.2233, 0.7701], ["Ga", 0.5021, 0.8549, 0.6797], ["Ga", 0.376, 0.2907, 0.773], ["Ga", 0.0968, 0.9584, 0.8655], ["O", 0.0033, 0.9998, 0.9633], ["O", 0.2153, 0.9451, 0.8346], ["O", 0.5157, 0.012, 0.6583], ["Lu", 0.9663, 0.6407, 0.688], ["O", 0.4967, 0.4971, 0.6588], ["O", 0.6517, 0.3374, 0.9626], ["O", 0.4478, 0.3944, 0.7377], ["O", 0.4069, 0.8102, 0.8148], ["O", 0.7693, 0.5593, 0.7573], ["Lu", 0.0983, 0.6597, 0.9293], ["Ga", 0.5564, 0.6904, 0.8941], ["Ga", 0.1559, 0.9947, 0.677], ["O", 0.3541, 0.6944, 0.6593], ["O", 0.6581, 0.6563, 0.8084], ["Ga", 0.4233, 0.9034, 0.8954], ["O", 0.4824, 0.5039, 0.9636], ["O", 0.8494, 0.1797, 0.6598], ["Ga", 0.1346, 0.9712, 0.7969], ["O", 0.6588, 0.3246, 0.6553], ["O", 0.1698, 0.1373, 0.8935], ["O", 0.6696, 0.0061, 0.7068], ["O", 0.5462, 0.7601, 0.7682], ["O", 0.841, 0.967, 0.7458], ["Ga", 0.8449, 0.7006, 0.8223], ["Lu", 0.9473, 0.5156, 0.7567], ["Ga", 0.9095, 0.0502, 0.813], ["O", 0.1105, 0.4544, 0.9145], ["O", 0.0037, 0.0033, 0.6568], ["O", 0.2261, 0.8847, 0.7778], ["Ga", 0.2838, 0.4901, 0.9429]]}, "structure_after_r2scan": {"lattice_angstrom": [[9.228, 5.328, 0.0], [-9.228, 5.328, 0.0], [0.0, 0.0, 44.199]], "sites_fractional": [["Si", 0.0045, 0.5036, 0.6198], ["Si", 0.169, 0.8348, 0.6199], ["Si", 0.0037, 0.0031, 0.6191], ["Si", 0.1724, 0.3357, 0.6194], ["Si", 0.3395, 0.6738, 0.6219], ["Si", 0.3331, 0.1689, 0.6187], ["Si", 0.4998, 0.5, 0.6205], ["Si", 0.6678, 0.8368, 0.62], ["Si", 0.506, 0.0067, 0.6206], ["Si", 0.6674, 0.3348, 0.6196], ["Si", 0.8367, 0.6732, 0.6181], ["Si", 0.8399, 0.172, 0.6218], ["C", 0.1712, 0.6698, 0.6064], ["C", 0.3367, 0.0022, 0.6064], ["C", 0.1676, 0.1685, 0.6045], ["C", 0.337, 0.5053, 0.6065], ["C", 0.5034, 0.8385, 0.6061], ["C", 0.5007, 0.3356, 0.6056], ["C", 0.6663, 0.6686, 0.6061], ["C", 0.8357, 0.003, 0.6069], ["C", 0.6724, 0.1699, 0.6061], ["C", 0.8363, 0.5038, 0.6061], ["C", 0.0043, 0.8372, 0.6049], ["C", 0.0039, 0.3362, 0.6063], ["Si", 0.1678, 0.6672, 0.5634], ["Si", 0.334, 0.0, 0.5633], ["Si", 0.1665, 0.1668, 0.5626], ["Si", 0.3341, 0.5013, 0.5635], ["Si", 0.5004, 0.8341, 0.5633], ["Si", 0.4998, 0.3338, 0.5631], ["Si", 0.6658, 0.6666, 0.5631], ["Si", 0.8335, 0.0008, 0.5634], ["Si", 0.6679, 0.1668, 0.5634], ["Si", 0.8339, 0.5004, 0.5632], ["Si", 0.0011, 0.8341, 0.5627], ["Si", 0.0003, 0.3334, 0.5634], ["C", 0.1667, 0.5, 0.5489], ["C", 0.3333, 0.8333, 0.5489], ["C", 0.1667, 1.0, 0.5489], ["C", 0.3333, 0.3333, 0.5489], ["C", 0.5, 0.6667, 0.5489], ["C", 0.5, 0.1667, 0.5489], ["C", 0.6667, 0.5, 0.5489], ["C", 0.8333, 0.8333, 0.5489], ["C", 0.6667, 1.0, 0.5489], ["C", 0.8333, 0.3333, 0.5489], ["C", 0.0, 0.6667, 0.5489], ["C", 0.0, 0.1667, 0.5489], ["Si", 0.1667, 0.5, 0.5061], ["Si", 0.3333, 0.8333, 0.5061], ["Si", 0.1667, 1.0, 0.5061], ["Si", 0.3333, 0.3333, 0.5061], ["Si", 0.5, 0.6667, 0.5061], ["Si", 0.5, 0.1667, 0.5061], ["Si", 0.6667, 0.5, 0.5061], ["Si", 0.8333, 0.8333, 0.5061], ["Si", 0.6667, 1.0, 0.5061], ["Si", 0.8333, 0.3333, 0.5061], ["Si", 0.0, 0.6667, 0.5061], ["Si", 0.0, 0.1667, 0.5061], ["C", 0.1667, 0.6667, 0.4918], ["C", 0.3333, 0.0, 0.4918], ["C", 0.1667, 0.1667, 0.4918], ["C", 0.3333, 0.5, 0.4918], ["C", 0.5, 0.8333, 0.4918], ["C", 0.5, 0.3333, 0.4918], ["C", 0.6667, 0.6667, 0.4918], ["C", 0.8333, 0.0, 0.4918], ["C", 0.6667, 0.1667, 0.4918], ["C", 0.8333, 0.5, 0.4918], ["C", 0.0, 0.8333, 0.4918], ["C", 0.0, 0.3333, 0.4918], ["Si", 0.1667, 0.6667, 0.4491], ["Si", 0.3333, 0.0, 0.4491], ["Si", 0.1667, 0.1667, 0.4491], ["Si", 0.3333, 0.5, 0.4491], ["Si", 0.5, 0.8333, 0.4491], ["Si", 0.5, 0.3333, 0.4491], ["Si", 0.6667, 0.6667, 0.4491], ["Si", 0.8333, 0.0, 0.4491], ["Si", 0.6667, 0.1667, 0.4491], ["Si", 0.8333, 0.5, 0.4491], ["Si", 0.0, 0.8333, 0.4491], ["Si", 0.0, 0.3333, 0.4491], ["C", 1.0, 0.5, 0.435], ["C", 0.1667, 0.8333, 0.435], ["C", 0.0, 0.0, 0.435], ["C", 0.1667, 0.3333, 0.435], ["C", 0.3333, 0.6667, 0.435], ["C", 0.3333, 0.1667, 0.435], ["C", 0.5, 0.5, 0.435], ["C", 0.6667, 0.8333, 0.435], ["C", 0.5, 1.0, 0.435], ["C", 0.6667, 0.3333, 0.435], ["C", 0.8333, 0.6667, 0.435], ["C", 0.8333, 0.1667, 0.435], ["Si", 1.0, 0.5, 0.3922], ["Si", 0.1667, 0.8333, 0.3922], ["Si", 0.0, 0.0, 0.3922], ["Si", 0.1667, 0.3333, 0.3922], ["Si", 0.3333, 0.6667, 0.3922], ["Si", 0.3333, 0.1667, 0.3922], ["Si", 0.5, 0.5, 0.3922], ["Si", 0.6667, 0.8333, 0.3922], ["Si", 0.5, 1.0, 0.3922], ["Si", 0.6667, 0.3333, 0.3922], ["Si", 0.8333, 0.6667, 0.3922], ["Si", 0.8333, 0.1667, 0.3922], ["C", 0.1667, 0.6667, 0.3779], ["C", 0.3333, 0.0, 0.3779], ["C", 0.1667, 0.1667, 0.3779], ["C", 0.3333, 0.5, 0.3779], ["C", 0.5, 0.8333, 0.3779], ["C", 0.5, 0.3333, 0.3779], ["C", 0.6667, 0.6667, 0.3779], ["C", 0.8333, 0.0, 0.3779], ["C", 0.6667, 0.1667, 0.3779], ["C", 0.8333, 0.5, 0.3779], ["C", 0.0, 0.8333, 0.3779], ["C", 0.0, 0.3333, 0.3779], ["H", 0.1667, 0.6667, 0.3537], ["H", 0.3333, 0.0, 0.3537], ["H", 0.1667, 0.1667, 0.3537], ["H", 0.3333, 0.5, 0.3537], ["H", 0.5, 0.8333, 0.3537], ["H", 0.5, 0.3333, 0.3537], ["H", 0.6667, 0.6667, 0.3537], ["H", 0.8333, 0.0, 0.3537], ["H", 0.6667, 0.1667, 0.3537], ["H", 0.8333, 0.5, 0.3537], ["H", 0.0, 0.8333, 0.3537], ["H", 0.0, 0.3333, 0.3537], ["Si", 0.9944, 0.4943, 1.0], ["Si", 0.1615, 0.8287, 1.0], ["Si", 0.9969, 0.996, 0.9992], ["Si", 0.164, 0.327, 0.9999], ["Si", 0.3265, 0.6636, 0.9995], ["Si", 0.3327, 0.1631, 0.0003], ["Si", 0.4938, 0.4987, 0.0012], ["Si", 0.6649, 0.8275, 0.0009], ["Si", 0.4986, 0.9974, 0.0004], ["Si", 0.6634, 0.3329, 0.0005], ["Si", 0.8273, 0.6602, 0.9991], ["Si", 0.8291, 0.1596, 0.0003], ["C", 0.1616, 0.6628, 0.0139], ["C", 0.3311, 0.9956, 0.014], ["C", 0.1654, 0.1626, 0.014], ["C", 0.328, 0.498, 0.0143], ["C", 0.4962, 0.8295, 0.0136], ["C", 0.4967, 0.3321, 0.0143], ["C", 0.6631, 0.6619, 0.0147], ["C", 0.831, 0.9962, 0.0145], ["C", 0.6645, 0.1655, 0.014], ["C", 0.8303, 0.4964, 0.0144], ["C", 0.9949, 0.8283, 0.0135], ["C", 0.9964, 0.3277, 0.0134], ["Si", 0.1657, 0.666, 0.0568], ["Si", 0.3328, 0.999, 0.0569], ["Si", 0.1665, 0.1659, 0.0567], ["Si", 0.3323, 0.4998, 0.057], ["Si", 0.4989, 0.8325, 0.0567], ["Si", 0.4994, 0.3332, 0.057], ["Si", 0.6664, 0.6659, 0.0571], ["Si", 0.8334, 0.9995, 0.0569], ["Si", 0.6665, 0.1668, 0.0569], ["Si", 0.8329, 0.4995, 0.0569], ["Si", 0.9987, 0.8321, 0.0565], ["Si", 0.9992, 0.332, 0.0566], ["C", 0.1667, 0.5, 0.0711], ["C", 0.3333, 0.8333, 0.0711], ["C", 0.1667, 1.0, 0.0711], ["C", 0.3333, 0.3333, 0.0711], ["C", 0.5, 0.6667, 0.0711], ["C", 0.5, 0.1667, 0.0711], ["C", 0.6667, 0.5, 0.0711], ["C", 0.8333, 0.8333, 0.0711], ["C", 0.6667, 1.0, 0.0711], ["C", 0.8333, 0.3333, 0.0711], ["C", 0.0, 0.6667, 0.0711], ["C", 0.0, 0.1667, 0.0711], ["Si", 0.1667, 0.5, 0.1139], ["Si", 0.3333, 0.8333, 0.1139], ["Si", 0.1667, 1.0, 0.1139], ["Si", 0.3333, 0.3333, 0.1139], ["Si", 0.5, 0.6667, 0.1139], ["Si", 0.5, 0.1667, 0.1139], ["Si", 0.6667, 0.5, 0.1139], ["Si", 0.8333, 0.8333, 0.1139], ["Si", 0.6667, 1.0, 0.1139], ["Si", 0.8333, 0.3333, 0.1139], ["Si", 0.0, 0.6667, 0.1139], ["Si", 0.0, 0.1667, 0.1139], ["C", 0.1667, 0.6667, 0.1282], ["C", 0.3333, 0.0, 0.1282], ["C", 0.1667, 0.1667, 0.1282], ["C", 0.3333, 0.5, 0.1282], ["C", 0.5, 0.8333, 0.1282], ["C", 0.5, 0.3333, 0.1282], ["C", 0.6667, 0.6667, 0.1282], ["C", 0.8333, 0.0, 0.1282], ["C", 0.6667, 0.1667, 0.1282], ["C", 0.8333, 0.5, 0.1282], ["C", 0.0, 0.8333, 0.1282], ["C", 0.0, 0.3333, 0.1282], ["Si", 0.1667, 0.6667, 0.1709], ["Si", 0.3333, 0.0, 0.1709], ["Si", 0.1667, 0.1667, 0.1709], ["Si", 0.3333, 0.5, 0.1709], ["Si", 0.5, 0.8333, 0.1709], ["Si", 0.5, 0.3333, 0.1709], ["Si", 0.6667, 0.6667, 0.1709], ["Si", 0.8333, 0.0, 0.1709], ["Si", 0.6667, 0.1667, 0.1709], ["Si", 0.8333, 0.5, 0.1709], ["Si", 0.0, 0.8333, 0.1709], ["Si", 0.0, 0.3333, 0.1709], ["C", 1.0, 0.5, 0.185], ["C", 0.1667, 0.8333, 0.185], ["C", 0.0, 0.0, 0.185], ["C", 0.1667, 0.3333, 0.185], ["C", 0.3333, 0.6667, 0.185], ["C", 0.3333, 0.1667, 0.185], ["C", 0.5, 0.5, 0.185], ["C", 0.6667, 0.8333, 0.185], ["C", 0.5, 1.0, 0.185], ["C", 0.6667, 0.3333, 0.185], ["C", 0.8333, 0.6667, 0.185], ["C", 0.8333, 0.1667, 0.185], ["Si", 1.0, 0.5, 0.2279], ["Si", 0.1667, 0.8333, 0.2279], ["Si", 0.0, 0.0, 0.2279], ["Si", 0.1667, 0.3333, 0.2279], ["Si", 0.3333, 0.6667, 0.2279], ["Si", 0.3333, 0.1667, 0.2279], ["Si", 0.5, 0.5, 0.2279], ["Si", 0.6667, 0.8333, 0.2279], ["Si", 0.5, 1.0, 0.2279], ["Si", 0.6667, 0.3333, 0.2279], ["Si", 0.8333, 0.6667, 0.2279], ["Si", 0.8333, 0.1667, 0.2279], ["C", 0.1667, 0.6667, 0.2421], ["C", 0.3333, 0.0, 0.2421], ["C", 0.1667, 0.1667, 0.2421], ["C", 0.3333, 0.5, 0.2421], ["C", 0.5, 0.8333, 0.2421], ["C", 0.5, 0.3333, 0.2421], ["C", 0.6667, 0.6667, 0.2421], ["C", 0.8333, 0.0, 0.2421], ["C", 0.6667, 0.1667, 0.2421], ["C", 0.8333, 0.5, 0.2421], ["C", 0.0, 0.8333, 0.2421], ["C", 0.0, 0.3333, 0.2421], ["H", 0.1667, 0.6667, 0.2663], ["H", 0.3333, 0.0, 0.2663], ["H", 0.1667, 0.1667, 0.2663], ["H", 0.3333, 0.5, 0.2663], ["H", 0.5, 0.8333, 0.2663], ["H", 0.5, 0.3333, 0.2663], ["H", 0.6667, 0.6667, 0.2663], ["H", 0.8333, 0.0, 0.2663], ["H", 0.6667, 0.1667, 0.2663], ["H", 0.8333, 0.5, 0.2663], ["H", 0.0, 0.8333, 0.2663], ["H", 0.0, 0.3333, 0.2663], ["Ga", 0.3554, 0.3293, 0.8886], ["Lu", 0.0564, 0.3706, 0.6881], ["O", 0.6658, 0.8259, 0.9643], ["Lu", 0.8533, 0.9675, 0.6936], ["O", 0.6073, 0.2428, 0.7312], ["O", 0.69, 0.2343, 0.8449], ["O", 0.0336, 0.8545, 0.7084], ["O", 0.3729, 0.4165, 0.8011], ["Lu", 0.3205, 0.3127, 0.6919], ["Lu", 0.8872, 0.4174, 0.8292], ["O", 0.7394, 0.9627, 0.828], ["O", 0.7347, 0.5199, 0.6971], ["O", 0.7856, 0.536, 0.8507], ["O", 0.592, 0.0365, 0.7768], ["O", 0.8301, 0.3369, 0.7853], ["O", 0.9702, 0.6328, 0.8046], ["Ga", 0.0475, 0.1943, 0.8704], ["O", 0.8972, 0.3906, 0.7145], ["O", 0.5167, 0.6583, 0.8524], ["O", 0.4999, 0.3335, 0.916], ["Ga", 0.5792, 0.7879, 0.815], ["O", 0.0622, 0.8205, 0.9014], ["O", 0.4808, 0.3566, 0.8567], ["Lu", 0.1618, 0.0016, 0.9354], ["Lu", 0.8909, 0.3144, 0.9284], ["O", 0.1308, 0.6649, 0.7262], ["O", 0.3897, 0.5217, 0.9057], ["O", 0.2246, 0.3684, 0.8629], ["O", 0.2066, 0.1228, 0.7695], ["O", 0.6929, 0.6281, 0.9056], ["Ga", 0.7417, 0.0978, 0.8603], ["O", 0.2548, 0.4625, 0.7134], ["Lu", 0.2422, 0.9029, 0.7305], ["O", 0.3152, 0.1639, 0.6553], ["Lu", 0.6985, 0.2155, 0.6887], ["Ga", 0.6685, 0.6307, 0.6778], ["O", 0.2755, 0.7211, 0.892], ["O", 0.4192, 0.8401, 0.72], ["O", 0.2866, 0.0986, 0.709], ["O", 0.0114, 0.5073, 0.657], ["O", 0.1229, 0.531, 0.8431], ["Ga", 0.0461, 0.1247, 0.7485], ["O", 0.9429, 0.8828, 0.7958], ["O", 0.1596, 0.8265, 0.9627], ["O", 0.1581, 0.8332, 0.6575], ["O", 0.9458, 0.2373, 0.8375], ["Lu", 0.7535, 0.7479, 0.7568], ["O", 0.5162, 0.0078, 0.9625], ["Ga", 0.5966, 0.9302, 0.7446], ["O", 0.0635, 0.1784, 0.709], ["Lu", 0.1594, 0.3778, 0.8122], ["O", 0.8089, 0.6403, 0.9624], ["O", 0.1845, 0.3353, 0.656], ["O", 0.5028, 0.2303, 0.7926], ["O", 0.3435, 0.1533, 0.9631], ["Lu", 0.3117, 0.6273, 0.742], ["O", 0.3098, 0.6535, 0.9617], ["O", 0.3675, 0.0164, 0.9125], ["Ga", 0.2235, 0.5349, 0.8792], ["Lu", 0.1977, 0.7158, 0.8134], ["Ga", 0.5191, 0.5032, 0.8305], ["O", 0.9878, 0.4874, 0.963], ["O", 0.166, 0.5424, 0.7812], ["Lu", 0.4755, 0.0358, 0.8195], ["O", 0.1719, 0.3275, 0.9628], ["O", 0.0165, 0.2007, 0.7834], ["O", 0.8788, 0.5071, 0.9048], ["O", 0.8162, 0.1446, 0.9622], ["O", 0.0766, 0.0871, 0.8387], ["O", 0.8389, 0.693, 0.655], ["O", 0.9136, 0.8119, 0.8572], ["O", 0.6674, 0.1967, 0.9127], ["O", 0.6636, 0.8349, 0.6581], ["Ga", 0.6411, 0.4313, 0.7307], ["O", 0.8786, 0.1413, 0.892], ["Ga", 0.6408, 0.5054, 0.9429], ["Lu", 0.6577, 0.3515, 0.8815], ["O", 0.5791, 0.8616, 0.9096], ["Ga", 0.5061, 0.1667, 0.9384], ["Ga", 0.659, 0.9704, 0.9452], ["O", 0.6849, 0.7418, 0.7108], ["Ga", 0.8725, 0.6701, 0.8875], ["O", 0.5376, 0.982, 0.8614], ["Ga", 0.6516, 0.2261, 0.77], ["Ga", 0.5047, 0.8528, 0.6789], ["Ga", 0.3896, 0.2909, 0.7733], ["Ga", 0.1082, 0.9559, 0.8657], ["O", 0.0054, 0.9995, 0.9629], ["O", 0.2283, 0.944, 0.8348], ["O", 0.5206, 0.0124, 0.6583], ["Lu", 0.9697, 0.6406, 0.6877], ["O", 0.4998, 0.4974, 0.6587], ["O", 0.6523, 0.3369, 0.9626], ["O", 0.4549, 0.394, 0.7378], ["O", 0.4203, 0.8098, 0.8144], ["O", 0.7803, 0.5597, 0.7569], ["Lu", 0.1098, 0.6592, 0.9297], ["Ga", 0.5658, 0.6912, 0.8941], ["Ga", 0.1613, 0.9944, 0.6767], ["O", 0.3559, 0.6941, 0.6588], ["O", 0.6687, 0.6565, 0.8075], ["Ga", 0.4324, 0.9043, 0.8952], ["O", 0.4841, 0.5033, 0.9633], ["O", 0.8536, 0.1796, 0.6599], ["Ga", 0.1459, 0.9707, 0.7976], ["O", 0.6604, 0.325, 0.6556], ["O", 0.1784, 0.1349, 0.8931], ["O", 0.6796, 0.0105, 0.7077], ["O", 0.5599, 0.765, 0.7674], ["O", 0.8642, 0.9682, 0.7444], ["Ga", 0.8555, 0.7013, 0.8218], ["Lu", 0.9583, 0.516, 0.7565], ["Ga", 0.9231, 0.0536, 0.812], ["O", 0.1181, 0.4551, 0.9142], ["O", 0.0079, 0.0025, 0.6565], ["O", 0.2382, 0.8842, 0.7783], ["Ga", 0.3002, 0.4925, 0.9438]]}, "definitions": "The barrier for holes is the channel's valence edge less the insulator's, and that for electrons is the insulator's conduction edge less the channel's. By our own rule, the glass's valence edge passes over one filled level for every 20 anions, which in oxides usually puts it 0.2 to 0.7 eV under the highest, and with nitrogen can put it further. Its conduction edge passes over up to as many empty levels that are spread over fewer than ten atoms.", "run_times": ["r²SCAN and HSE06 on the channel's crystal (8 atoms): 8 s on 16 vCPUs (Intel Xeon).", "melt, quench and vibrations of the glass with PET-MAD, 6 runs (115 atoms): 1,586 to 1,708 s each on 4 vCPUs (AMD EPYC, Intel Xeon).", "r²SCAN relaxation of the glass in the DFT code, 6 runs (115 atoms): 341 to 1,049 s each on 16 vCPUs (Intel Xeon).", "levels of the glass in the DFT code, once with HSE06 and twice with dielectric-dependent PBE0, 6 runs (115 atoms): 651 to 1,281 s each on 16 vCPUs (Intel Xeon).", "melt and quench of the insulator on the channel with PET-MAD, 10 runs (285 atoms): 728 to 1,676 s each on 16 vCPUs (AMD EPYC, Intel Xeon).", "r²SCAN relaxation of the stack in the DFT code, 10 runs (381 atoms): 230 to 863 s each on 16 vCPUs (Intel Xeon)."]}